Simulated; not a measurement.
{"material": "amorphous Al₀.₉Nb₀.₁O₁.₆ on monolayer MoS₂", "family": "amorphous insulators on monolayer channels", "design": {"channel": "MoS2", "host": "Al", "guest": "Nb", "share": 0.1, "nitrogen": 0}, "what": "one periodic stack of amorphous Al₀.₉Nb₀.₁O₁.₆ and monolayer MoS₂, with two interfaces", "formula": "Al45Mo12Nb5H8O84S24", "method": "A stack is periodic, with one perfect trigonal prismatic sheet of 12 formula units between the two faces of a film of the insulator. The film was melted and quenched alone by the learned potential PET-MAD, with every mass set to 25 u, and four hydrogens on each face, which extra anions balance (two H₂O in an oxide). Restraints kept it within 21 Å, the anions apart, and each hydrogen on an anion near its face. That potential, with D3's dispersion, laid the sheet on the film and set the stack's height. Then r²SCAN+rVV10 relaxed its atoms for up to about eight steps at Γ, and r²SCAN at one other k-point lined up the sheet and the film's middle by the potentials at their atoms. The insulator's edges are medians over 6 cells of the glass alone, which PET-MAD quenched and r²SCAN relaxed. They are from PBE0 with 1/ε∞ of exact exchange, in one snapshot of PET-MAD's zero-point and 300 K vibrations. The sheet is cut from the 2H crystal, as r²SCAN+rVV10 relaxes that. Its edges are the free sheet's in HSE06, each moved as spin–orbit coupling moves r²SCAN's. The code is our DFT code, but for the crystal, the spin–orbit shifts and the glass's ε∞, which are VASP's.", "check_against_measurements": {"summary": "This method failed its check, against 20 barriers for holes by photoemission on MoS₂ and WS₂ of one or more layers. A change of insulator was 1.31 eV off (root mean square), where 0.5 was allowed and predicting no change gives 1.28. The values were 1.0 eV off, and the worst, one each of TiO₂ and ZnO, 2.5 eV. Three changes of channel on silica were 0.95 eV off, against 0.57. Six conduction edges by internal photoemission were from 0.4 eV too low to 1.4 eV too high. These figures are from before hydrogen was tethered to the anions in the melt. The channel's gap, which the barrier for electrons subtracts, is unchecked, as are the density, the permittivity and the bonds.", "properties": {}}, "caveats": ["The barriers rest on the dipoles of the film's faces, which the potential and the assumed amount of hydrogen set, and the standard errors leave that out. The potential feels no long-range field, and nothing keeps a film unpolarised. So a stack's barriers are for the film's middle, between faces whose own can differ by 2 eV. An insulator that is grown on a sheet may meet it quite differently, and its screening of the sheet's gap isn't included.", "A stack has a gap if r²SCAN gives it over 0.3 eV at its one k-point. The others are averaged in, and the mean is unsound if they are the majority.", "By our own rule, a cell is partly crystallised if its cations' strongest Bragg peak is over half a perfect crystal's. Glassy ones have 0.15 to 0.4 of it, and some lie between.", "The hybrid's gaps of these glasses can miss those of real films by about 2 eV either way. Silica's is 9.9 eV against a measured 8.9 (Afanas'ev and Stesmans, 2000).", "The quick quench leaves defects in some films, such as molecules of water, or silicon with under four anions."], "against_photoemission": "This very pair wasn't compared. In the check's Al₂O₃ on monolayer MoS₂, the insulator's conduction edge over the channel's valence edge is 0.31 eV above one group's measured value, and the barrier for holes is 0.61 eV below one group's measured value. In the check's Al₂O₃ on multilayer MoS₂, the barrier for holes is within 0.1 eV of the median of 2 series of measurements (whose values span 0.0 eV). This design may miss by another amount.", "this_stack": {"electron_barrier_ev": 1.994, "hole_barrier_ev": 2.841, "r2scan_gap_at_one_k_point_ev": 2.133}, "mean_of_all_stacks": {"electron_barrier_ev": 1.982, "hole_barrier_ev": 2.853, "percent_with_a_gap": 100.0}, "partly_crystallised": false, "strongest_bragg_peak_of_the_cations": 0.254, "closest_pair_across_without_hydrogen": {"atoms": "S–O", "angstrom": 3.01}, "hydrogens_on_no_anion": 0, "oxygens_with_two_or_more_hydrogens": 0, "quench_ps": 13.8, "structure_from_learned_potential": {"lattice_angstrom": [[11.0, 0.0, 0.0], [-5.5, 9.526, 0.0], [0.0, 0.0, 25.982]], "sites_fractional": [["Mo", 0.1737, 0.6583, 0.0581], ["S", 0.8417, 0.3251, 0.9974], ["S", 0.8408, 0.3257, 0.1173], ["Mo", 0.3406, 0.9915, 0.0578], ["S", 0.0093, 0.6596, 0.9978], ["S", 0.0071, 0.6587, 0.1177], ["Mo", 0.1741, 0.1582, 0.0579], ["S", 0.842, 0.826, 0.9975], ["S", 0.8405, 0.8249, 0.1172], ["Mo", 0.3407, 0.4917, 0.0574], ["S", 0.0079, 0.1585, 0.998], ["S", 0.0072, 0.1582, 0.1177], ["Mo", 0.5069, 0.8249, 0.0574], ["S", 0.1739, 0.4923, 0.9979], ["S", 0.1748, 0.492, 0.1178], ["Mo", 0.5075, 0.3246, 0.0573], ["S", 0.1742, 0.992, 0.9982], ["S", 0.1733, 0.9914, 0.1175], ["Mo", 0.6746, 0.6591, 0.057], ["S", 0.3403, 0.3244, 0.9978], ["S", 0.3418, 0.3259, 0.1173], ["Mo", 0.8413, 0.9916, 0.0575], ["S", 0.5069, 0.6585, 0.9974], ["S", 0.5076, 0.659, 0.1169], ["Mo", 0.6748, 0.1588, 0.0575], ["S", 0.3396, 0.8241, 0.9982], ["S", 0.3409, 0.8251, 0.1177], ["Mo", 0.843, 0.4923, 0.057], ["S", 0.5081, 0.1588, 0.998], ["S", 0.5083, 0.1593, 0.1174], ["Mo", 0.0075, 0.8247, 0.0576], ["S", 0.6748, 0.4915, 0.9973], ["S", 0.6765, 0.4919, 0.1155], ["Mo", 0.0076, 0.325, 0.0578], ["S", 0.6744, 0.9918, 0.9978], ["S", 0.6744, 0.9918, 0.1172], ["O", 0.9592, 0.9108, 0.5242], ["Al", 0.4138, 0.6567, 0.7358], ["Al", 0.3017, 0.3731, 0.3005], ["O", 0.3265, 0.3371, 0.6721], ["Al", 0.1592, 0.8941, 0.5953], ["Al", 0.1066, 0.5872, 0.7376], ["Al", 0.1164, 0.8197, 0.4561], ["Al", 0.6656, 0.5957, 0.7186], ["Al", 0.806, 0.9322, 0.4107], ["Al", 0.9191, 0.6182, 0.6529], ["O", 0.7468, 0.7471, 0.4274], ["O", 0.7755, 0.8692, 0.5993], ["O", 0.7483, 0.7915, 0.2928], ["O", 0.2101, 0.5079, 0.4136], ["O", 0.0376, 0.9254, 0.7724], ["O", 0.7558, 0.0167, 0.3634], ["O", 0.5463, 0.9793, 0.8186], ["O", 0.3254, 0.729, 0.5703], ["Al", 0.6917, 0.3261, 0.7071], ["O", 0.8446, 0.2506, 0.6349], ["O", 0.2552, 0.7728, 0.4601], ["O", 0.9921, 0.738, 0.6006], ["O", 0.7915, 0.279, 0.745], ["O", 0.3271, 0.1315, 0.2353], ["Al", 0.4568, 0.0632, 0.8437], ["O", 0.2359, 0.9766, 0.3434], ["O", 0.3781, 0.9882, 0.9014], ["O", 0.2447, 0.4793, 0.5028], ["O", 0.6978, 0.2177, 0.5476], ["O", 0.9645, 0.3072, 0.5021], ["O", 0.9258, 0.1602, 0.2779], ["O", 0.5881, 0.5675, 0.2164], ["O", 0.5782, 0.1877, 0.6638], ["Nb", 0.1249, 0.3392, 0.4572], ["Al", 0.2587, 0.1182, 0.3897], ["Al", 0.141, 0.788, 0.34], ["Al", 0.2188, 0.0626, 0.2876], ["O", 0.3153, 0.9209, 0.6217], ["O", 0.0135, 0.3396, 0.8208], ["O", 0.5469, 0.242, 0.8365], ["O", 0.447, 0.2275, 0.4064], ["O", 0.4664, 0.5315, 0.7375], ["Al", 0.7976, 0.1863, 0.3829], ["O", 0.0688, 0.4121, 0.7172], ["Al", 0.4129, 0.3121, 0.4597], ["Al", 0.3953, 0.8108, 0.6376], ["O", 0.9571, 0.976, 0.3719], ["O", 0.2799, 0.6794, 0.7628], ["O", 0.7147, 0.1926, 0.4417], ["Nb", 0.9425, 0.2498, 0.7652], ["Al", 0.316, 0.6933, 0.4152], ["O", 0.4829, 0.7233, 0.4248], ["O", 0.9982, 0.4437, 0.2337], ["Al", 0.9093, 0.7362, 0.5409], ["O", 0.5637, 0.3228, 0.5789], ["Al", 0.9378, 0.9951, 0.7369], ["O", 0.0799, 0.7404, 0.2777], ["O", 0.5957, 0.4057, 0.7276], ["Al", 0.6316, 0.2886, 0.4177], ["O", 0.5769, 0.934, 0.6233], ["Al", 0.7852, 0.441, 0.3393], ["O", 0.8009, 0.0113, 0.4685], ["O", 0.8383, 0.0929, 0.5559], ["Nb", 0.768, 0.0296, 0.6311], ["Al", 0.0201, 0.2488, 0.5606], ["O", 0.799, 0.9817, 0.6939], ["O", 0.2893, 0.0864, 0.6997], ["O", 0.4383, 0.5522, 0.5848], ["Al", 0.8069, 0.9286, 0.5286], ["O", 0.6042, 0.3349, 0.4821], ["O", 0.7323, 0.6115, 0.5578], ["Nb", 0.8913, 0.9823, 0.3053], ["O", 0.1119, 0.1983, 0.5162], ["O", 0.0404, 0.9887, 0.2717], ["Al", 0.4081, 0.044, 0.6726], ["O", 0.0627, 0.1753, 0.7282], ["Al", 0.518, 0.1828, 0.5276], ["O", 0.842, 0.0398, 0.7867], ["Al", 0.1652, 0.0666, 0.5145], ["O", 0.0218, 0.748, 0.3936], ["Al", 0.0525, 0.3318, 0.2581], ["O", 0.1193, 0.4267, 0.5951], ["Al", 0.1028, 0.4826, 0.3597], ["O", 0.3731, 0.6477, 0.6681], ["O", 0.742, 0.4884, 0.3985], ["O", 0.1785, 0.878, 0.5283], ["O", 0.7015, 0.2636, 0.3543], ["O", 0.5124, 0.4956, 0.4817], ["O", 0.7868, 0.4394, 0.6501], ["O", 0.7796, 0.5336, 0.2848], ["O", 0.7548, 0.6941, 0.7786], ["O", 0.2147, 0.3268, 0.2371], ["O", 0.6362, 0.767, 0.5226], ["O", 0.678, 0.8054, 0.8503], ["O", 0.4134, 0.904, 0.702], ["O", 0.1816, 0.0637, 0.5932], ["O", 0.3241, 0.9695, 0.7921], ["Al", 0.9723, 0.5651, 0.2675], ["O", 0.1686, 0.0022, 0.4461], ["Al", 0.0153, 0.4085, 0.6514], ["O", 0.2476, 0.2731, 0.4287], ["Al", 0.6052, 0.451, 0.5309], ["O", 0.8526, 0.6754, 0.7014], ["Al", 0.4099, 0.8735, 0.7692], ["Al", 0.8512, 0.6614, 0.4216], ["Al", 0.4076, 0.3441, 0.7354], ["O", 0.5484, 0.8103, 0.759], ["O", 0.262, 0.2123, 0.3282], ["O", 0.4867, 0.5145, 0.3129], ["Al", 0.666, 0.9196, 0.8067], ["O", 0.9832, 0.303, 0.3962], ["Al", 0.231, 0.0481, 0.767], ["Al", 0.282, 0.5512, 0.5637], ["Al", 0.6347, 0.6912, 0.588], ["Al", 0.6684, 0.6123, 0.2749], ["O", 0.3553, 0.1896, 0.5115], ["O", 0.9399, 0.6801, 0.4817], ["Al", 0.3298, 0.8502, 0.5215], ["Al", 0.9351, 0.738, 0.7633], ["O", 0.6123, 0.6194, 0.655], ["O", 0.3152, 0.2263, 0.7829], ["O", 0.1731, 0.4224, 0.312], ["Nb", 0.146, 0.1343, 0.658], ["Al", 0.4253, 0.5173, 0.6524], ["O", 0.0619, 0.5931, 0.6681], ["Al", 0.696, 0.286, 0.6087], ["O", 0.2258, 0.6921, 0.3584], ["O", 0.0239, 0.1751, 0.6225], ["O", 0.4724, 0.0103, 0.5164], ["O", 0.0175, 0.9587, 0.678], ["Al", 0.5783, 0.6761, 0.4634], ["O", 0.0127, 0.6411, 0.7732], ["O", 0.9615, 0.4921, 0.332], ["Al", 0.781, 0.1638, 0.5001], ["H", 0.3285, 0.0737, 0.208], ["H", 0.4886, 0.5732, 0.3412], ["H", 0.6108, 0.5147, 0.1928], ["H", 0.2299, 0.2685, 0.2131], ["H", 0.7189, 0.7198, 0.81], ["H", 0.3284, 0.0264, 0.9191], ["H", 0.7352, 0.8377, 0.8807], ["H", 0.4846, 0.2761, 0.827]]}, "structure_after_r2scan": {"lattice_angstrom": [[11.0, 0.0, 0.0], [-5.5, 9.526, 0.0], [0.0, 0.0, 25.982]], "sites_fractional": [["Mo", 0.2032, 0.6713, 0.0579], ["S", 0.8702, 0.3373, 0.9978], ["S", 0.8696, 0.3375, 0.1181], ["Mo", 0.3705, 0.005, 0.0577], ["S", 0.0366, 0.6709, 0.9977], ["S", 0.0363, 0.6709, 0.1181], ["Mo", 0.2032, 0.1711, 0.0582], ["S", 0.8694, 0.8377, 0.9977], ["S", 0.8691, 0.8367, 0.1182], ["Mo", 0.3698, 0.5046, 0.058], ["S", 0.0365, 0.1711, 0.9982], ["S", 0.0364, 0.171, 0.1184], ["Mo", 0.5363, 0.8377, 0.0575], ["S", 0.203, 0.5044, 0.9979], ["S", 0.2035, 0.5052, 0.1182], ["Mo", 0.5364, 0.337, 0.0581], ["S", 0.2031, 0.0046, 0.9978], ["S", 0.2028, 0.0035, 0.1177], ["Mo", 0.7026, 0.671, 0.0578], ["S", 0.3698, 0.3375, 0.998], ["S", 0.3699, 0.3378, 0.1182], ["Mo", 0.8699, 0.004, 0.0582], ["S", 0.536, 0.6707, 0.9975], ["S", 0.5363, 0.6721, 0.1177], ["Mo", 0.7034, 0.1713, 0.0581], ["S", 0.3697, 0.8382, 0.9975], ["S", 0.3701, 0.8381, 0.1178], ["Mo", 0.8705, 0.504, 0.0577], ["S", 0.5378, 0.1717, 0.9981], ["S", 0.5366, 0.1709, 0.1184], ["Mo", 0.0359, 0.8372, 0.0578], ["S", 0.7029, 0.5037, 0.9978], ["S", 0.7043, 0.5042, 0.1173], ["Mo", 0.0366, 0.338, 0.0582], ["S", 0.7039, 0.0049, 0.9978], ["S", 0.7027, 0.0039, 0.1181], ["O", 0.9497, 0.9049, 0.5259], ["Al", 0.4014, 0.6521, 0.736], ["Al", 0.2951, 0.3687, 0.301], ["O", 0.3162, 0.3323, 0.672], ["Al", 0.1473, 0.886, 0.596], ["Al", 0.0959, 0.5796, 0.7381], ["Al", 0.1069, 0.8144, 0.4568], ["Al", 0.6559, 0.5959, 0.7179], ["Al", 0.7983, 0.9277, 0.4108], ["Al", 0.9052, 0.6083, 0.6542], ["O", 0.7379, 0.742, 0.4277], ["O", 0.7639, 0.8659, 0.5998], ["O", 0.7388, 0.785, 0.2911], ["O", 0.1962, 0.5035, 0.4156], ["O", 0.027, 0.9178, 0.772], ["O", 0.7466, 0.0111, 0.3638], ["O", 0.5387, 0.9781, 0.8174], ["O", 0.3164, 0.7246, 0.5703], ["Al", 0.6732, 0.3116, 0.7162], ["O", 0.8384, 0.2462, 0.6354], ["O", 0.2464, 0.7687, 0.4605], ["O", 0.9807, 0.7286, 0.6014], ["O", 0.8033, 0.2825, 0.7432], ["O", 0.325, 0.1242, 0.2378], ["Al", 0.4687, 0.0899, 0.8287], ["O", 0.2268, 0.9711, 0.3447], ["O", 0.4227, 0.1026, 0.8904], ["O", 0.2354, 0.4709, 0.5036], ["O", 0.6882, 0.2127, 0.5511], ["O", 0.9547, 0.3032, 0.5031], ["O", 0.9191, 0.1559, 0.2778], ["O", 0.5709, 0.54, 0.2186], ["O", 0.5686, 0.1796, 0.6684], ["Nb", 0.1136, 0.3323, 0.4576], ["Al", 0.2504, 0.1129, 0.3906], ["Al", 0.1323, 0.7827, 0.3406], ["Al", 0.2111, 0.0571, 0.2885], ["O", 0.3031, 0.9142, 0.6233], ["O", 0.0167, 0.3371, 0.8203], ["O", 0.5805, 0.2399, 0.7914], ["O", 0.4382, 0.2218, 0.4081], ["O", 0.4525, 0.5268, 0.7374], ["Al", 0.7864, 0.1793, 0.3841], ["O", 0.0743, 0.4103, 0.7169], ["Al", 0.4031, 0.3072, 0.4609], ["Al", 0.384, 0.8048, 0.6378], ["O", 0.9475, 0.9692, 0.3713], ["O", 0.2684, 0.6741, 0.7643], ["O", 0.7053, 0.1875, 0.4433], ["Nb", 0.9463, 0.2474, 0.7644], ["Al", 0.3063, 0.6886, 0.4155], ["O", 0.4721, 0.7154, 0.425], ["O", 0.9928, 0.4404, 0.235], ["Al", 0.8989, 0.7295, 0.5417], ["O", 0.5532, 0.3176, 0.5814], ["Al", 0.9283, 0.9874, 0.7354], ["O", 0.0711, 0.7353, 0.2785], ["O", 0.5841, 0.4091, 0.7249], ["Al", 0.6229, 0.2841, 0.4194], ["O", 0.5649, 0.9303, 0.6241], ["Al", 0.7755, 0.4343, 0.3402], ["O", 0.7936, 0.0077, 0.4687], ["O", 0.8297, 0.0881, 0.5565], ["Nb", 0.7563, 0.0261, 0.631], ["Al", 0.0116, 0.2452, 0.5609], ["O", 0.7908, 0.9786, 0.6936], ["O", 0.2771, 0.0793, 0.7001], ["O", 0.429, 0.5487, 0.5852], ["Al", 0.7987, 0.9245, 0.5287], ["O", 0.5957, 0.3296, 0.4842], ["O", 0.7216, 0.606, 0.5591], ["Nb", 0.8819, 0.9767, 0.3047], ["O", 0.1002, 0.1913, 0.5162], ["O", 0.033, 0.9842, 0.2726], ["Al", 0.3974, 0.0368, 0.6745], ["O", 0.0597, 0.1664, 0.7277], ["Al", 0.5087, 0.1784, 0.5298], ["O", 0.836, 0.0355, 0.7857], ["Al", 0.1561, 0.0611, 0.515], ["O", 0.0132, 0.7421, 0.3943], ["Al", 0.0464, 0.3276, 0.2587], ["O", 0.1107, 0.4235, 0.5955], ["Al", 0.0937, 0.4769, 0.3604], ["O", 0.3614, 0.6429, 0.6684], ["O", 0.7333, 0.4827, 0.3996], ["O", 0.1687, 0.8719, 0.5291], ["O", 0.6913, 0.2574, 0.3557], ["O", 0.5037, 0.4905, 0.4829], ["O", 0.7731, 0.4297, 0.6555], ["O", 0.7722, 0.529, 0.286], ["O", 0.7431, 0.6867, 0.7796], ["O", 0.2095, 0.3239, 0.2378], ["O", 0.628, 0.7629, 0.5226], ["O", 0.6683, 0.8025, 0.8493], ["O", 0.4014, 0.8959, 0.7032], ["O", 0.1725, 0.0571, 0.5933], ["O", 0.3156, 0.9672, 0.7909], ["Al", 0.964, 0.5601, 0.2685], ["O", 0.1594, 0.9969, 0.447], ["Al", 0.0084, 0.4028, 0.6523], ["O", 0.2387, 0.2681, 0.4292], ["Al", 0.5941, 0.445, 0.5328], ["O", 0.8432, 0.6744, 0.7015], ["Al", 0.3985, 0.8662, 0.7702], ["Al", 0.8425, 0.6565, 0.4221], ["Al", 0.3962, 0.3402, 0.7357], ["O", 0.5377, 0.804, 0.7595], ["O", 0.2556, 0.2081, 0.3289], ["O", 0.4787, 0.5125, 0.314], ["Al", 0.6587, 0.918, 0.8053], ["O", 0.973, 0.2947, 0.3968], ["Al", 0.2187, 0.0437, 0.7669], ["Al", 0.2725, 0.5465, 0.5637], ["Al", 0.6247, 0.6879, 0.5881], ["Al", 0.6573, 0.6041, 0.2758], ["O", 0.3458, 0.1857, 0.513], ["O", 0.9302, 0.6752, 0.4824], ["Al", 0.3204, 0.8458, 0.5218], ["Al", 0.9234, 0.7304, 0.7638], ["O", 0.6023, 0.6208, 0.6554], ["O", 0.3053, 0.221, 0.7837], ["O", 0.1648, 0.4155, 0.3132], ["Nb", 0.1379, 0.1285, 0.6572], ["Al", 0.4154, 0.5134, 0.653], ["O", 0.0492, 0.5849, 0.6695], ["Al", 0.684, 0.2809, 0.6129], ["O", 0.2171, 0.6865, 0.3584], ["O", 0.0191, 0.1736, 0.6225], ["O", 0.4628, 0.0065, 0.5178], ["O", 0.0073, 0.952, 0.6768], ["Al", 0.5689, 0.6703, 0.4638], ["O", 0.9993, 0.6315, 0.7734], ["O", 0.952, 0.4854, 0.333], ["Al", 0.7708, 0.1603, 0.502], ["H", 0.3231, 0.0683, 0.2091], ["H", 0.4793, 0.5719, 0.3418], ["H", 0.6114, 0.5037, 0.1949], ["H", 0.2295, 0.2711, 0.2128], ["H", 0.709, 0.7165, 0.8107], ["H", 0.3451, 0.1158, 0.8983], ["H", 0.7165, 0.8319, 0.8816], ["H", 0.5867, 0.3199, 0.8085]]}, "definitions": "The barrier for holes is the channel's valence edge less the insulator's, and that for electrons is the insulator's conduction edge less the channel's. By our own rule, the glass's valence edge passes over one filled level for every 20 anions, which in oxides usually puts it 0.2 to 0.7 eV under the highest, and with nitrogen can put it further. Its conduction edge passes over up to as many empty levels that are spread over fewer than ten atoms.", "run_times": ["r²SCAN and HSE06 on the channel in our DFT code, 2 runs (3 to 12 atoms): 8 to 30 s each on 16 vCPUs (AMD EPYC, Intel Xeon).", "melt, quench and vibrations of the glass with PET-MAD, 6 runs (120 atoms): 2,654 to 5,078 s each on 4 vCPUs (AMD EPYC).", "r²SCAN relaxation of the glass in our DFT code, 6 runs (120 atoms): 116 to 517 s each on 16 vCPUs (AMD EPYC, Intel Xeon).", "levels of the glass in our DFT code, once with HSE06 and twice with dielectric-dependent PBE0, 6 runs (120 atoms): 138 to 268 s each on 16 vCPUs (AMD EPYC).", "melt and quench of the film with PET-MAD, 16 runs (142 atoms): 1,192 to 1,710 s each on 4 vCPUs (Intel Xeon).", "relaxation of the sheet on the film with PET-MAD and D3, 16 runs (178 atoms): 500 to 867 s each on 4 vCPUs (AMD EPYC).", "r²SCAN+rVV10 relaxation of the stack in our DFT code, 16 runs (178 atoms): 46 to 135 s each on 16 vCPUs (AMD EPYC, Intel Xeon)."]}